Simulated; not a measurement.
{"formula": "KCaIrH6", "space_group": "F-43m", "property": "refractive index and optical absorption", "method": {"name": "r²SCAN by independent particles, moved to HSE06's gap, without excitons, local fields, phonons or spin–orbit coupling", "program": "dft", "known_error": "In our tests on 54 crystals with direct gaps over 1.2 eV, it missed the refractive index measured below the gap by 3% on average, while Abbe numbers were about a quarter too high, and absorption near the edge was often only half the measured."}, "notes": ["If p, d or f levels of Ir form a band edge, spin–orbit coupling mixes them, which can brighten a weak or forbidden transition, though not one that parity forbids.", "If this gap lies between the filled and the empty d levels of Ir, excitations within that shell can absorb light far below it.", "The onsets share the error of HSE06's gap. In our tests on nine compounds of Pd, Pt or Ir without moments, none an oxide, fluoride or chloride, HSE06 missed the measured gap by 0.3 eV on average, either way.", "The remaining notes are on the crystal's structure and ground state.", "The gap in r²SCAN is typically 20 to 30% too narrow, by our tests.", "With spin–orbit coupling a gap in r²SCAN is usually too narrow, so it needn't be nearer the real one than the gap without."], "caution": "Some of these results are doubtful; see the notes after them.", "structure": {"cell": {"a": 7.52}, "sites": [["K", "4a", 0, 0, 0], ["Ca", "4b", 0.5, 0.5, 0.5], ["Ir", "4c", 0.25, 0.25, 0.25], ["H", "24g", 0.0276, 0.25, 0.25]], "relaxed_in": "r²SCAN", "starting_structure": "a calculated one, made by putting other elements into a structure from the Materials Project or the Crystallography Open Database and relaxing it with the learned potential PET-OMat"}, "values": {"refractive_index_at_long_wavelengths": 1.9, "electronic_permittivity": 3.62, "refractive_index_at_589_nm": 1.95, "abbe_number": 30, "onset_of_direct_absorption_at_1_per_μm_eV": 4.72, "onset_above_band_gap_eV": 0.13, "onset_of_direct_absorption_at_10_per_μm_eV": 5.52, "direct_absorption_at_589_nm_per_μm": 0, "efficiency_of_an_ideal_solar_cell_0.5_μm_thick_by_direct_absorption_percent": 0.0}, "ground_state": {"method": "r²SCAN", "program": "dft", "energy_above_hull_meV_per_atom": 54, "magnetic_order": "none"}, "notes_on_the_results": {"notes": ["Every transition is moved up by 1.00 eV, which makes the least direct gap 4.61 eV, as in HSE06. The band gap in HSE06 is 4.59 eV, and without phonons nothing is absorbed between the two.", "The transition across r²SCAN's least direct gap, at X, is weak: its Kane energy 2|p|²/m is 0.19 eV, as a mean over polarisations. That is summed over the 2 transitions within about 0.03 eV of the lowest. The first transition at that point whose mean Kane energy is 1 eV or more lies 0.85 eV higher.", "Up to 12 eV, the mean ε₂, smoothed by 0.1 eV, has peaks of 7.5 at 7.1 eV, 3.9 at 8.0 eV, 7.1 at 10.0 eV and 4.2 at 10.6 eV.", "Spin–orbit coupling, which is left out, narrows the least direct gap by 0.30 eV, and may move the onsets by as much.", "The remaining notes are on the crystal's structure and ground state.", "The crystal lies 54 meV per atom above another structure of this formula, one from our own calculations in space group P4/nmm."]}, "run_times": {"this_property": ["HSE06 single point (9 atoms, 4×4×4 k-mesh): 6 s on 16 vCPUs (AMD EPYC).", "r²SCAN single point with independent-particle optics (9 atoms, 6×6×6 k-mesh, 56 bands, k·p interpolation between the k-points): 14 s on 4 vCPUs (AMD EPYC).", "r²SCAN single point with independent-particle optics (9 atoms, 6×6×6 k-mesh, 1 k-point for the optics, 26 empty bands): 6 s on 4 vCPUs (AMD EPYC).", "Together these used 2.9 vCPU-minutes."]}}